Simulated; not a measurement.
{"formula": "GaSiAsS", "space_group": "P3m1", "property": "lattice thermal conductivity", "of": {"temperature_K": 600}, "method": {"name": "the phonons' Boltzmann equation with three-phonon, four-phonon and isotope scattering, and wave-like tunnelling between branches, on forces from r²SCAN+rVV10", "program": "The DFT code, phono3py 4.13 and FourPhonon 1.3, with our own scripts for the force constants", "known_error": "In our test of r²SCAN+rVV10 near 300 K on 14 crystals of layers or chains, and none of molecules, it was typically a factor of 1.4 from the measured value, and mostly too high."}, "notes": ["The conductivity is a mean over directions, for the perfect lattice as it is at 0 K, whether or not that survives to this temperature.", "The force constants were fitted to the forces in 150 randomly displaced supercells, with Born charges found by perturbation theory with r²SCAN.", "Across weak bonds the value is the least sure: in three layered crystals, other random supercells moved it by 11 to 24%, and the ratio of the best direction to the worst by up to 37%.", "The strongest bonds set the cubic forces' share, which says little of a loosely held atom.", "The carriers' medians are weighted by the heat that each mode carries, and that of the free path needn't be the product of the other two. These medians follow whichever modes still carry the heat, so more scattering can raise them.", "The carriers' speed along a direction is only its part that way, and the figures that name no direction are of the mean.", "Branches are counted from the lowest at each wavevector.", "The phonons' mesh has 3,969 wavevectors, and a listed mode's share of the heat is that of all its equivalent wavevectors together. The modes nearest Γ also stand for the longer waves that the mesh misses, so their shares, and those of the lowest frequencies, depend on the mesh. The four-phonon rates are sampled at random, so the lifetime and share of a mode that is scattered mostly that way can be far off.", "The grains' walls are taken to scatter every phonon. The values by axis within one grain include tunnelling.", "The crystal is taken as perfectly ordered, and any mixing of its elements on one kind of site, as in a solid solution, would usually lower the conductivity, and greatly if their masses differ widely.", "Wavevectors q are in the reciprocal axes of the conventional cell.", "The remaining notes are on the crystal's structure and ground state.", "The gap in r²SCAN+rVV10 is typically 20 to 30% too narrow, by our tests."], "caution": "Some of these results are doubtful; see the notes after them.", "values": {"conductivity_W_per_m_K": 14, "conductivity_by_axis_W_per_m_K": {"a": 20, "b": 20, "c": 1.2}, "isotopically_pure_conductivity_W_per_m_K": 14, "conductivity_in_100_nm_grains_W_per_m_K": 7.9, "conductivity_by_axis_within_one_100_nm_grain_W_per_m_K": {"a": 12, "b": 12, "c": 0.63}, "frequency_below_which_heat_is_carried_in_100_nm_grains_cm-1": {"50%": 86, "90%": 138}, "percent_of_heat_by_the_lowest_three_branches_in_100_nm_grains": 62, "lattice_thermal_diffusivity_mm2_per_s": 7.7, "isochoric_heat_capacity_MJ_per_m3_K": 1.79, "heat_carriers": {"median_free_path_nm": 54, "median_speed_km_per_s": 2.6, "median_lifetime_ps": 18, "percent_of_heat_capacity_that_carries_half_the_heat": 3.0}, "heat_carriers_along_the_best_direction": {"median_speed_km_per_s": 2.3, "median_lifetime_ps": 17, "percent_of_heat_capacity_that_carries_half_the_heat": 2.0}, "heat_carriers_along_the_worst_direction": {"median_speed_km_per_s": 1.2, "median_lifetime_ps": 44, "percent_of_heat_capacity_that_carries_half_the_heat": 0.13}, "frequency_below_which_heat_is_carried_cm-1": {"50%": 71, "90%": 132}, "percent_of_heat_by_frequency_cm-1": {"0 to 20": 5, "20 to 40": 21, "40 to 60": 15, "60 to 80": 16, "80 to 100": 17, "100 to 120": 9, "120 to 140": 11, "140 to 160": 3, "over 160": 2}, "percent_of_heat_by_branch": {"1": 18, "2": 25, "3": 28, "4": 15, "5": 13, "6": 1, "7 to 12": 1}, "modes_that_carry_the_most_heat": [{"branch": 3, "at": "q = (1/21, 0, 1/9)", "equivalent_wavevectors": 6, "frequency_cm-1": 30, "speed_km_per_s": 5.4, "lifetime_ps": 130, "percent_of_heat": 3.3}, {"branch": 3, "at": "q = (1/21, 0, 0)", "equivalent_wavevectors": 6, "frequency_cm-1": 29, "speed_km_per_s": 5.7, "lifetime_ps": 97, "percent_of_heat": 3.2}, {"branch": 2, "at": "q = (0, 1/21, 1/9)", "equivalent_wavevectors": 6, "frequency_cm-1": 18, "speed_km_per_s": 3.2, "lifetime_ps": 160, "percent_of_heat": 1.5}, {"branch": 3, "at": "q = (0, 1/21, 1/9)", "equivalent_wavevectors": 6, "frequency_cm-1": 31, "speed_km_per_s": 5.5, "lifetime_ps": 52, "percent_of_heat": 1.4}, {"branch": 2, "at": "q = (1/21, 0, 0)", "equivalent_wavevectors": 6, "frequency_cm-1": 18, "speed_km_per_s": 3.5, "lifetime_ps": 100, "percent_of_heat": 1.3}, {"branch": 2, "at": "q = (1/21, 1/21, 1/9)", "equivalent_wavevectors": 12, "frequency_cm-1": 32, "speed_km_per_s": 3.6, "lifetime_ps": 49, "percent_of_heat": 0.9}, {"branch": 3, "at": "q = (2/21, 0, 1/9)", "equivalent_wavevectors": 6, "frequency_cm-1": 56, "speed_km_per_s": 5.1, "lifetime_ps": 45, "percent_of_heat": 0.8}, {"branch": 3, "at": "q = (1/21, 0, 2/9)", "equivalent_wavevectors": 6, "frequency_cm-1": 32, "speed_km_per_s": 4.4, "lifetime_ps": 57, "percent_of_heat": 0.8}], "heat_capacity_weighted_anharmonic_linewidth_percent_of_frequency": 1.4, "cubic_forces_at_classical_thermal_displacements_percent_of_harmonic": 22, "four_phonon_percent_of_heat_carrying_phonons_scattering": 17, "tunnelling_percent_of_conductivity": 0}, "structure": {"cell": {"a": 3.645, "c": 7.796}, "sites": [["Ga", "1a", 0, 0, 0], ["Si", "1a", 0, 0, 0.306], ["As", "1b", "1/3", "2/3", 0.4453], ["S", "1c", "2/3", "1/3", 0.8679]], "relaxed_in": "r²SCAN+rVV10", "starting_structure": "a calculated one from the Alexandria database"}, "ground_state": {"method": "r²SCAN+rVV10", "program": "dft", "energy_above_hull_meV_per_atom": 82, "magnetic_order": "none"}, "notes_on_the_results": {"notes": ["The conductivity would be 26% higher without four-phonon scattering, and 11% lower in the relaxation-time approximation.", "Our own correction for the longest sound waves, which phono3py's mesh samples poorly, gives 5% of the conductivity.", "By the fitted force constants, the lowest optical mode at Γ is 75 cm⁻¹, moving the atoms mostly perpendicular to c, with 38% of its kinetic energy on As, 37% on Ga, 14% on S and 12% on Si; and the lowest mode of the waves that double the cell, at A, is 20 cm⁻¹, moving the atoms mostly perpendicular to c, with 36% of its kinetic energy on As, 35% on Ga, 15% on S and 14% on Si. Under 40 cm⁻¹ the fit can be off by tens of cm⁻¹, and can hide a weak instability. A mode can be low because its atoms are heavy, so these shares needn't show which atom is held most loosely.", "A separate calculation of its harmonic spectrum, by frozen waves, found no imaginary mode at its own wavevectors."]}, "run_times": {"this_property": ["Drawing of randomly displaced supercells: 2 s on 4 vCPUs (AMD EPYC).", "r²SCAN+rVV10 single point, 48 runs: from 5 s (32 atoms, 2×2×2 k-mesh) to 30 s (32 atoms, 36 k-points) on 16 vCPUs, summing to 6.9 min.", "r²SCAN+rVV10 single point, 106 runs: from 10 s (16 atoms, 20 k-points) to 36 s (28 atoms, 10 k-points) on 4 vCPUs (Intel Xeon), summing to 40 min.", "r²SCAN DFPT permittivity and Born charges with their ground state (4 atoms, 243 k-points, further k-points of its own for the field's response): 64 s on 4 vCPUs (Intel Xeon).", "phono3py and FourPhonon, phonon Boltzmann transport with three-phonon scattering and randomly sampled four-phonon processes, after a fit of force constants to given forces (4 atoms, 3,969 three-phonon q-points): 5.6 min on 16 vCPUs (AMD EPYC).", "Together these used 6.0 vCPU-hours."]}}